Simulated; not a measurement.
{"property": "capture of carriers at a defect's level", "host": "Hf₀.₅Zr₀.₅O₂ in hafnia's polar orthorhombic form, with Hf and Zr in alternate (001) planes", "formula": "HfZrO4", "space_group": "Pc", "defect": "Al on a site of Zr next to W on a site of Hf", "symbol": "Al_Zr–W_Hf", "level": "(0/-1)", "method": "Every value is calculated by DFT, and not measured, in our plane-wave PAW DFT code. Each is under its method's name: the screened hybrid HSE06; DD-r²SCAN, which is r²SCAN with a share of 1/ε∞ = 0.205 of unscreened exact exchange; the middle-range hybrid HISS; or plain r²SCAN, whose gap is too narrow. The cell has 144 sites, on r²SCAN's lattice, with one mean-value k-point and smooth cutoffs centred on 510 eV (HSE06 and HISS) and 540 eV (DD-r²SCAN and r²SCAN). Each charge's start came from a search of many sites, shapes and spins in r²SCAN and HSE06, on an earlier build. HSE06 relaxed those starts. To find two states that a downhill path joins, one charge's structure is then given the other charge and relaxed. Each method relaxed both states at those spins, and followed each along the line through the minima, with closed shells kept unpolarised. Lower electronic states were searched for at both minima's structures, and not at the other points. The points take a looser SCF tolerance than the default, which moved a test's energy by under 0.2 meV. Where the carrier leaves its orbital on the defect, the difference of the two curves is extended as a straight line. Levels have Kumagai and Oba's correction (Phys. Rev. B 89, 195205), and count from that method's own band edges. The ions beyond the cell are added, as a second vibration that a point charge displaces, to the relaxation energies, Huang–Rhys factors, light, barriers and cross-sections. Cross-sections follow Alkauskas, Yan and Van de Walle (Phys. Rev. B 90, 075202), on each method's anharmonic curves. All take HSE06's electron–phonon coupling with the bands within 26 meV of the edge, uncorrected for the cell's charge, and a point charge's Sommerfeld factor at HSE06's harmonic mean mass. That analysis is by our own code. There is no spin–orbit coupling, dispersion term, vibrational entropy or narrowing of the gap by vibrations.", "lab_check": {"result": "This kind missed most of the marks that were set before it was compared with measurements. Only its levels passed. The figures are HSE06's, mostly for Si, Ge and GaN, and no gate oxide or silicon nitride was checked.", "levels": "Passed in HSE06 and DD-r²SCAN, and missed in the other two. 55 of 57 were found, and missed by 0.13 eV on average (10% of the gap), and by up to 0.67. DD-r²SCAN's missed by 0.13, HISS's by 0.18 and r²SCAN's by 0.28. Differences within a host missed by 0.14 eV, which is 90% of their mean size, though those over 0.2 eV had the right sign in 93% of pairs. The only three in oxides (Ga₂O₃ and ZnO) were all about 0.4 eV too shallow (34 to 71% of their depth). HSE06's gaps of GaN and AlN are 8% too narrow, and the other hybrids' 5 to 16% too wide. Oxides' gaps may be further off.", "relaxation_energies": "Missed. 20 were too large by 0.17 eV on average (53% of the measured mean), as an offset and not a factor, and the other hybrids' were larger still. In GaN about 0.07 eV of that comes from how the measured ones are defined. Changes within a host were good to 28%, and those over 0.1 eV had the right sign in 96% of pairs. Ten phonon energies were 37% too low, largely as they leave out the ions beyond the cell.", "light": "Missed. All 16 energies were too low, by 0.45 eV on average (17%; DD-r²SCAN's missed by 12% and HISS's by 11%) and by up to 1.3 in ZnO, though changes over 0.2 eV within a host all had the right sign. Ten widths in GaN were within 11% on average, but their order was unreliable.", "cross_sections": "Missed badly. 30 of 44 got a value. The 16 that release under three times their relaxation energy were off by a median factor of 10, and by up to 10⁵. The other 14 were off by a median factor of about 6,000, and by up to 10¹⁰ or more, nearly all too low, as were all 7 at attractive centres.", "barriers": "Missed. The cross-sections' own had a value for only 11, which missed by 0.02 eV on average, or as much as their size. Of the 16 classical barriers on the curves, 8 were under 0.1 eV, and the rest were 0.12 to 2.3 eV. So a high barrier or a small cross-section here doesn't show that the real capture is slow."}, "known_error": "A random sample, of 69 levels of 25 defects, was repeated in HSE06 in a cell about twice as large, at one k-point. In gaps over 2 eV the levels moved by 0.3% of the gap on average, the relaxation energies by 1.5% of their mean and the barriers by 5% of theirs. In narrower gaps those were 1.3%, 7% and 27%, the last mostly in a few cases. Cross-sections typically moved under twofold, but at worst by over 10⁵ (in Ge). By the later, fuller set of those repeats, about one in nine distances between the minima, and one in seven Huang–Rhys factors, moved by 10% or more. Searching 26 crossings in all coordinates changed their barriers by about 20% of their mean, and lowered 5 by over 0.1 eV. In a small cell, VASP's HSE06 repeated 172 sums of the two relaxation energies to 0.3% of their mean in the wider gaps, and to 0.5% in the narrower. In one more it ended in another electronic state, and was 55% higher. A barrier that rests on an extended curve is rough. Searching 61 defects again, with three times the random moves, found a lower state at 7 of their 183 stable charges (4%).", "definitions": "Q is the mass-weighted distance along the straight line from the higher charge's minimum (x = 0) to the lower's (x = 1). A charge's relaxation energy is its energy at the other's structure above its own minimum. Its phonon energy is from the cell's curvature along Q about that minimum, and its Huang–Rhys factor counts the phonons in its relaxation. A barrier on the curves is the least classical energy at which the two states meet, with the carrier at its band's edge. Tunnelling or a crossing off the line can make a real activation energy far lower, and a repulsive centre's field adds to it. Marcus's is (released − λ)²/4λ, for the mean relaxation energy λ, where the two are within twofold. A capture is inverted if it releases more than the final charge's relaxation energy. Light's energies are vertical ones, between the level and that band's edge. They're given where they lie in the gap and both charges keep the carrier on the defect, and don't show that it glows. A width is at half height, for a Gaussian. It takes one vibration along the line for all those in the cell, and so is narrower than they would give wherever soft and stiff ones both take part. A cross-section is for direct capture by many phonons alone, into one final structure, and is the coefficient over √(3kT/m), with the density-of-states mass. It leaves out capture through excited or hydrogen-like states, other vibrations, Auger capture and light, so a real one can be far larger. The carrier is taken to be in its band, though many oxides trap holes by themselves. A host's atom between the sites, with an empty site beside it, has sometimes just swung aside by about 1 Å, with its bonds whole. A small v is a vacancy.", "notes_with_values_in_HSE06_unless_they_name_another_method": ["In this host HSE06 traps a hole with no defect, about 0.35 eV from its band's edge. So a defect binds one only by as much as its level is deeper than that.", "Some of these results are doubtful; see the notes after them."], "band_gap_eV": {"HSE06": 5.62, "DD-r²SCAN": 6.33, "HISS": 6.49, "r²SCAN": 4.47}, "level_above_valence_band_eV": {"HSE06": 3.59, "DD-r²SCAN": 3.83, "HISS": 4.03, "r²SCAN": 2.9}, "distance_between_the_minima_u½Å": {"HSE06": 1.55, "DD-r²SCAN": 1.54, "HISS": 1.53, "r²SCAN": 1.48}, "longest_move_of_an_atom_Å": {"HSE06": 0.1, "DD-r²SCAN": 0.09, "HISS": 0.1, "r²SCAN": 0.1}, "part_of_each_relaxation_energy_from_ions_beyond_the_cell_eV": 0.29, "states": [{"charge": 0, "net_spin_μB": 1, "structure_in_HSE06": "One W lies on a 7-fold site of Hf, with 7 O at 1.93 to 2.20 Å. One Al lies on a 7-fold site of Zr, with 6 O at 1.91 to 2.10 Å. Those two atoms are 3.18 Å apart.", "relaxation_energy_eV": {"HSE06": 0.93, "DD-r²SCAN": 0.96, "HISS": 1.01, "r²SCAN": 0.85}, "phonon_energy_meV": {"HSE06": 48, "DD-r²SCAN": 50, "HISS": 52, "r²SCAN": 47}, "Huang_Rhys_factor": {"HSE06": 17.0, "DD-r²SCAN": 17.0, "HISS": 17.0, "r²SCAN": 15.0}}, {"charge": -1, "net_spin_μB": 2, "structure_in_HSE06": "One W lies on a 7-fold site of Hf, with 7 O at 2.02 to 2.27 Å. One Al lies 0.30 Å from a 7-fold site of Zr, with 6 O at 1.89 to 2.09 Å. Those two atoms are 3.19 Å apart.", "relaxation_energy_eV": {"HSE06": 0.93, "DD-r²SCAN": 0.97, "HISS": 1.03, "r²SCAN": 0.84}, "phonon_energy_meV": {"HSE06": 47, "DD-r²SCAN": 49, "HISS": 51, "r²SCAN": 46}, "Huang_Rhys_factor": {"HSE06": 17.0, "DD-r²SCAN": 18.0, "HISS": 18.0, "r²SCAN": 16.0}}], "electron_capture": {"reaction": "Al_Zr–W_Hf(0) + e⁻ → Al_Zr–W_Hf(-1)", "centre": "neutral", "energy_released_eV": {"HSE06": 2.03, "DD-r²SCAN": 2.5, "HISS": 2.46, "r²SCAN": 1.56}, "Marcus's_barrier_eV": {"HSE06": 0.32, "DD-r²SCAN": 0.61, "HISS": 0.51, "r²SCAN": 0.15}, "emitted_light_eV": {"HSE06": 1.09, "DD-r²SCAN": 1.53, "HISS": 1.43, "r²SCAN": 0.72}, "its_width_at_0_K_eV": {"HSE06": 0.55, "DD-r²SCAN": 0.56, "HISS": 0.59, "r²SCAN": 0.52}, "absorbed_light_that_frees_the_carrier_eV": {"HSE06": 2.96, "DD-r²SCAN": 3.46, "HISS": 3.47, "r²SCAN": 2.41}, "direct_multiphonon_cross_section_at_300_K_cm²": {"HSE06": 1.4e-18, "DD-r²SCAN": 7.6e-21, "HISS": 5.2e-20, "r²SCAN": 3.5e-17}, "its_range_among_the_hybrids_in_decades": 2.3, "in_HSE06": {"coupling_eV_per_u½Å": 0.013, "coupling_taken_at": "Al_Zr–W_Hf(-1)", "Sommerfeld_factor_at_300_K": 1.0, "coefficient_at_300_K_cm³_per_s": 1.2e-11, "cross_section_cm²": {"150 K": 8.1e-19, "450 K": 3.2e-18}, "its_activation_energy_near_300_K_eV": 0.04}}, "hole_capture": {"reaction": "Al_Zr–W_Hf(-1) + h⁺ → Al_Zr–W_Hf(0)", "centre": "attractive", "energy_released_eV": {"HSE06": 3.59, "DD-r²SCAN": 3.83, "HISS": 4.03, "r²SCAN": 2.9}, "barrier_rests_on_an_extended_curve_in": "HSE06, DD-r²SCAN, HISS and r²SCAN", "Marcus's_barrier_eV": {"HSE06": 1.9, "DD-r²SCAN": 2.13, "HISS": 2.23, "r²SCAN": 1.26}, "emitted_light_eV": {"HSE06": 2.66, "DD-r²SCAN": 2.87, "HISS": 3.02, "r²SCAN": 2.06}, "its_width_at_0_K_eV": {"HSE06": 0.54, "DD-r²SCAN": 0.55, "HISS": 0.57, "r²SCAN": 0.52}, "absorbed_light_that_frees_the_carrier_eV": {"HSE06": 4.53, "DD-r²SCAN": 4.8, "HISS": 5.06, "r²SCAN": 3.74}, "doubts_on_the_cross_section": "In HSE06 the capture releases over three times its relaxation energy, where one vibration gives far too little, and other routes usually take over. An attractive centre often captures much faster through its hydrogen-like states.", "direct_multiphonon_cross_section_at_300_K_cm²": {"HSE06": "under 1e-24", "DD-r²SCAN": "under 1e-24", "HISS": "under 1e-24", "r²SCAN": 4e-24}, "in_HSE06": {"coupling_eV_per_u½Å": 0.018, "coupling_taken_at": "Al_Zr–W_Hf(0)", "Sommerfeld_factor_at_300_K": 9.0}}, "agreement_between_methods": {"the_level_lies": {"in the gap's upper half": "HSE06, DD-r²SCAN, HISS and r²SCAN"}, "the_lower_barrier_on_the_curves_is": {"the electron's": "HSE06, DD-r²SCAN, HISS and r²SCAN"}, "the_electron's_capture_is": {"inverted": "HSE06, DD-r²SCAN, HISS and r²SCAN"}, "the_hole's_capture_is": {"inverted": "HSE06, DD-r²SCAN, HISS and r²SCAN"}, "range_of_λ_among_the_hybrids_as_percent_of_its_mean": 9}, "atoms_in_HSE06": {"orbital_that_takes_the_carrier": "By Löwdin's projections at x = 0.5 and one k-point, which can make like atoms differ, it has 70% on W1 (mostly d), and 1% on the half of the atoms that is furthest from the defect.", "bonds_and_near_distances_that_change_most_Å_from_0_to_-1": ["O2–W1 1.926 → 2.035", "Hf2–O2 2.213 → 2.125", "O3–W1 2.041 → 2.129", "Zr1–O2 2.238 → 2.153", "O6–Hf1 2.314 → 2.235", "O6–W1 1.983 → 2.051"], "columns": "atom | place at x = 0, in Å from the defect's middle | move to x = 1, in Å | moments at x = 0 and 1, in μB | Bader charges likewise", "nearest_atoms": ["W1 | -1.05 0.05 1.20 | 0.01 0.02 0.03 | 0.76 1.53 | 2.89 2.50", "Al1 | 1.05 -0.05 -1.20 | -0.02 -0.01 0.01 | 0.01 0.01 | 2.59 2.58", "O1 | 2.05 -1.46 -2.01 | 0.01 0.00 -0.02 | 0.00 0.00 | -1.48 -1.48", "O2 | -1.97 -1.49 0.49 | -0.02 -0.09 0.01 | 0.05 0.06 | -1.29 -1.34", "O3 | 0.59 -0.93 0.48 | 0.02 -0.06 -0.08 | 0.01 0.04 | -1.40 -1.44", "O4 | -0.50 -0.95 -2.02 | -0.01 -0.01 -0.03 | 0.00 0.00 | -1.44 -1.43", "O5 | -0.59 -0.89 2.87 | 0.05 -0.06 0.03 | 0.01 0.03 | -1.30 -1.33", "O6 | -0.11 1.27 -0.06 | 0.06 0.05 -0.01 | 0.02 0.04 | -1.35 -1.39", "O7 | 2.47 1.00 -0.25 | 0.03 -0.02 0.01 | 0.00 0.00 | -1.47 -1.46", "O8 | 0.34 1.31 -2.52 | 0.00 -0.01 -0.02 | 0.00 0.00 | -1.47 -1.47", "O9 | -2.38 1.00 2.45 | -0.06 0.03 0.01 | 0.03 0.05 | -1.34 -1.35", "Hf1 | 1.57 2.36 1.11 | -0.01 -0.01 -0.01 | 0.00 0.01 | 2.78 2.77", "Zr1 | -1.38 -2.62 -1.35 | -0.01 0.03 0.05 | 0.01 0.02 | 2.74 2.73", "Hf2 | -3.73 -2.62 1.22 | 0.03 0.01 -0.01 | 0.01 0.01 | 2.78 2.77"]}, "curves_in_HSE06": {"columns": "x | Q in u½Å | the cell's energy in eV above its own minimum, of Al_Zr–W_Hf(0) | of Al_Zr–W_Hf(-1). Brackets mark a point that the curve leaves out, as one charge's electrons are changing their state there or before it, and a dash one that wasn't obtained.", "points": ["-1.88 | -2.91 | 2.609 | –", "-1.40 | -2.16 | 1.410 | (3.394)", "-0.93 | -1.44 | 0.609 | 2.403", "-0.46 | -0.71 | 0.146 | 1.386", "0.00 | 0.00 | 0.000 | 0.648", "0.25 | 0.39 | 0.042 | 0.364", "0.50 | 0.77 | 0.164 | 0.161", "0.75 | 1.16 | 0.365 | 0.040", "1.00 | 1.55 | 0.643 | 0.000", "1.47 | 2.27 | 1.356 | 0.138", "1.97 | 3.05 | 2.410 | 0.597", "2.49 | 3.86 | (3.749) | 1.397", "3.04 | 4.71 | – | 2.598"]}, "host_crystal": {"primitive_cell_Å": ["0.0000 5.0511 0.0000", "-0.0077 0.0000 5.0781", "5.2654 0.0000 -0.0080"], "supercell_matrix": [[-2, 1, -1], [1, -2, -1], [-1, -2, 1]], "nearest_image_Å": 12.5, "means_over_directions_in_r²SCAN": {"optical_permittivity": 4.88, "static_permittivity": 23.6, "mean_longitudinal_optical_phonon_meV": 83}, "masses_of_one_band_and_valley_in_HSE06": {"electron": {"density_of_states": 1.8, "harmonic_mean": 1.8}, "hole": {"density_of_states": 2.5, "harmonic_mean": 1.7}}}, "notes_on_the_results": {"notes_with_values_in_HSE06_unless_they_name_another_method": ["This Al_Zr–W_Hf(0) lies 0.17 eV above the lowest that was found at that charge, and so is metastable. The level between the two charges' lowest states is at 3.76 eV from the valence band's edge."]}, "run_times": ["HSE06 relaxation and search for lower electronic states in our DFT code, 4 runs (144 atoms): 36 to 50 s each on one H100.", "HSE06 in our DFT code: both charges' relaxations, the points of both curves, and the searches for lower electronic states (144 atoms): 309 s on one H100.", "HSE06 relaxation of the perfect supercell, and band edges in the primitive cell, in our DFT code (144 atoms): 24 s on one H200.", "HSE06 electron–phonon couplings with the band edges in our DFT code (144 atoms): 215 s on one H100.", "DD-r²SCAN in our DFT code: both charges' relaxations, the points of both curves, and the searches for lower electronic states (144 atoms): 357 s on one H100.", "DD-r²SCAN relaxation of the perfect supercell, and band edges in the primitive cell, in our DFT code (144 atoms): 24 s on one H200.", "HISS in our DFT code: both charges' relaxations, the points of both curves, and the searches for lower electronic states (144 atoms): 451 s on one H100.", "HISS relaxation of the perfect supercell, and band edges in the primitive cell, in our DFT code (144 atoms): 34 s on one H200.", "r²SCAN in our DFT code: both charges' relaxations, the points of both curves, and the searches for lower electronic states (144 atoms): 1,490 s on 32 vCPUs (AMD EPYC 9755).", "r²SCAN relaxation of the perfect supercell, and band edges in the primitive cell, in our DFT code (144 atoms): 17 s on 32 vCPUs (AMD EPYC)."]}